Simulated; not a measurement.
{"material": "Rh(111) on MoN-ended MoN(11−20) (δ-MoN structure)", "family": "metal films on conducting carbides and nitrides", "design": {"metal": "Rh(111)", "substrate": "MoN(11-20):MoN"}, "interface": "Rh(111) on MoN-ended MoN(11−20) (δ-MoN structure)", "metal_structure": "fcc", "model": "A clean film on a clean face, at 0 K. It is strained to a common cell with at least six of its atoms to a layer, and never to a smaller one or a multiple of that, even where the two lattices match, so it usually meets the face at many different sites. The work of adhesion is the work to part them, or twice the metal's surface energy if that is less. The contact angle follows from it by the Young–Dupré equation.", "method": "r²SCAN+rVV10 with PAW at 450 eV, in the DFT code. The learned potential PET-MAD searched for the face's reconstruction and the film's placing, and DFT relaxed the lowest that it found, with the ceramic's lower half held and the film's outer layers rigid. There is no dipole correction. Each material's crystal and surface energy, and an insulator's band edges, were calculated once beforehand, and aren't among this design's timed runs.", "check_against_measurements": {"summary": "The work of adhesion was compared with published wetting, mostly read at second hand (Samsonov 1980, Xiao 1996, Nicholas 1998, Frage 2002, and others). Nearly all is of liquid drops, whose works were divided by 0.78, the median ratio of the liquids' measured tensions to the calculated surface energies. Only six pairs on these crystals were scored, too few for a verdict. Changes between Ag, Cu, Co and Ni on TiN were 0.89 J/m² off, against 1.68 for predicting none. The one change of substrate was 2.7 J/m² off, against a single doubtful angle for Co on ZrN, so the least change is supported only for a change of metal. On TiN and TiC, Ag, Cu, Co and Sn came out 0.5 to 1.2 J/m² too high. Pairs that reacted in the laboratory or were disputed were left out, though some are allowed here, such as Co on TiC. The angle was not scored, and the height is unchecked. Those six are all on the rock salt structure. Two that were found later, Cu on Mo₂C and Ag on Ti₂SnC, were missed by 0.1 and 0.2 J/m². The second was calculated to wet fully, so its value is just twice silver's surface energy. The other structures are unchecked, as are films of Sb, Bi and compounds.", "properties": {"work of adhesion": {"bar": "missed, with an error in a change of 1.30 J/m² where at most 0.45 was allowed, on 4 independent changes where 8 were needed", "least_change_taken_as_resolved": "1.5 J/m²"}}}, "warnings": ["This face's ending names its highest atoms, or an ionic crystal's highest cation, which needn't make up its whole outer plane."], "work_of_adhesion_J_per_m2": 4.02, "work_to_part_J_per_m2": 4.02, "work_to_part_before_sides_relax_J_per_m2": 4.87, "work_to_part_by_PET_MAD_J_per_m2": 3.15, "given_back_as_sides_relax_J_per_m2": {"film": 0.45, "ceramic": 0.4}, "contact_angle_degrees": 59, "metal_surface_energy_J_per_m2": 2.67, "ceramic_surface_energy_mean_of_both_faces_J_per_m2": 2.89, "first_layer_above_highest_ceramic_atom_angstrom": 2.0, "first_layer_to_nearest_ceramic_atom": {"Rh–Mo": {"least_angstrom": 2.47, "mean_angstrom": 2.66, "film_atoms": 18, "film_atoms_near_the_least": 16, "near_means_within_angstrom": 0.35}, "Rh–N": {"least_angstrom": 2.01, "mean_angstrom": 2.53, "film_atoms": 18, "film_atoms_near_the_least": 8, "near_means_within_angstrom": 0.35}}, "in_the_top_angstrom_of_a_cell_of_the_bare_face": "4 N and 4 Mo", "area_angstrom2": 111.6, "film_principal_strains": [0.0616, -0.06], "angle_as_laid_between_film_shortest_in_plane_bond_and_face_shortest_repeat_degrees": 0.0, "k_mesh": [5, 2, 1], "crystals": ["MoN is indexed in P63mc, with a = 5.723 Å, c = 5.630 Å, as DFT relaxed it. It started from the Crystallography Open Database's entry 1532798, which PET-MAD relaxed first."], "structure_relaxed_by_PET_MAD": {"cell_angstrom": [[0.0, 5.63, 0.0], [-19.827, 0.0, 0.0], [0.0, 0.0, 27.964]], "elements": ["Mo", "Mo", "Mo", "Mo", "N", "N", "N", "N", "N", "N", "N", "N", "Mo", "Mo", "Mo", "Mo", "Mo", "Mo", "N", "N", "N", "N", "N", "N", "Mo", "Mo", "Mo", "Mo", "N", "N", "Mo", "Mo", "Mo", "Mo", "Mo", "Mo", "N", "N", "N", "N", "N", "N", "N", "N", "Mo", "Mo", "Mo", "Mo", "N", "N", "N", "N", "N", "N", "Mo", "Mo", "Mo", "Mo", "Mo", "Mo", "Mo", "Mo", "N", "N", "Mo", "Mo", "Mo", "Mo", "N", "N", "N", "N", "N", "N", "N", "N", "Mo", "Mo", "Mo", "Mo", "N", "N", "N", "N", "Mo", "Mo", "N", "N", "Mo", "Mo", "Mo", "Mo", "Mo", "Mo", "N", "N", "Rh", "Rh", "Rh", "Rh", "Rh", "Rh", "Rh", "Rh", "Rh", "Rh", "Rh", "Rh", "Rh", "Rh", "Rh", "Rh", "Rh", "Rh", "Rh", "Rh", "Rh", "Rh", "Rh", "Rh", "Rh", "Rh", "Rh", "Rh", "Rh", "Rh", "Rh", "Rh", "Rh", "Rh", "Rh", "Rh", "Rh", "Rh", "Rh", "Rh", "Rh", "Rh", "Rh", "Rh", "Rh", "Rh", "Rh", "Rh", "Rh", "Rh", "Rh", "Rh", "Rh", "Rh", "Rh", "Rh", "Rh", "Rh", "Rh", "Rh", "Rh", "Rh", "Rh", "Rh", "Rh", "Rh", "Rh", "Rh", "Rh", "Rh", "Rh", "Rh"], "positions_angstrom": [[-7.475, 2.851, 6.731], [-17.388, 2.851, 6.731], [-2.439, 0.038, 6.731], [-12.353, 0.038, 6.731], [-3.948, 1.352, 6.703], [-13.862, 1.352, 6.703], [-5.965, 4.166, 6.704], [-15.878, 4.166, 6.704], [-2.324, 4.293, 5.5], [-12.237, 4.293, 5.5], [-7.59, 1.477, 5.5], [-17.503, 1.477, 5.5], [-7.416, 0.028, 6.699], [-17.33, 0.028, 6.699], [-2.496, 2.845, 6.699], [-12.409, 2.845, 6.699], [-4.79, 2.734, 7.994], [-14.703, 2.734, 7.994], [-6.64, 1.51, 8.051], [-16.553, 1.51, 8.051], [-3.273, 4.325, 8.051], [-13.186, 4.325, 8.051], [-8.922, 4.244, 6.776], [-18.835, 4.244, 6.776], [-19.787, 0.001, 8.04], [-9.874, 0.001, 8.04], [-0.04, 2.817, 8.04], [-9.953, 2.817, 8.04], [-0.991, 1.43, 6.777], [-10.904, 1.43, 6.777], [-5.124, 5.549, 7.994], [-15.037, 5.549, 7.994], [-2.546, 2.806, 9.38], [-12.46, 2.806, 9.38], [-7.367, 5.621, 9.38], [-17.28, 5.621, 9.38], [-9.088, 1.361, 9.497], [-19.001, 1.361, 9.497], [-0.826, 4.176, 9.497], [-10.739, 4.176, 9.497], [-5.782, 4.176, 9.498], [-15.696, 4.176, 9.498], [-4.131, 1.361, 9.498], [-14.044, 1.361, 9.498], [-2.41, 5.621, 9.615], [-12.324, 5.621, 9.615], [-7.503, 2.806, 9.615], [-17.416, 2.806, 9.615], [-1.66, 1.53, 10.908], [-11.572, 1.536, 10.898], [-8.251, 4.355, 10.902], [-18.168, 4.35, 10.884], [-3.284, 4.108, 10.912], [-13.204, 4.11, 10.887], [-9.795, 2.831, 10.875], [-19.722, 2.831, 10.895], [-4.875, -0.031, 10.915], [-14.781, -0.038, 10.888], [-5.038, 2.794, 10.898], [-14.954, 2.779, 10.873], [-0.116, 5.644, 10.887], [-10.023, 5.638, 10.893], [-6.618, 1.304, 10.902], [-16.529, 1.291, 10.868], [-7.445, 2.822, 12.274], [-17.363, 2.801, 12.217], [-2.463, -0.0, 12.277], [-12.355, -0.011, 12.246], [-4.101, 1.422, 12.366], [-14.013, 1.412, 12.337], [-5.813, 4.232, 12.352], [-15.707, 4.199, 12.357], [-0.818, 4.238, 12.389], [-10.73, 4.183, 12.37], [-9.099, 1.395, 12.369], [-19.002, 1.422, 12.383], [-7.403, 5.663, 12.559], [-17.351, 5.596, 12.526], [-2.42, 2.798, 12.572], [-12.358, 2.777, 12.576], [-6.532, 1.586, 13.684], [-16.439, 1.498, 13.564], [-8.329, 4.111, 13.672], [-18.201, 4.019, 13.658], [-4.855, 2.832, 13.744], [-14.761, 2.856, 13.744], [-3.412, 4.317, 13.659], [-13.29, 4.309, 13.608], [0.158, -0.023, 13.8], [-9.807, -0.041, 13.807], [-19.957, 2.79, 13.825], [-9.979, 2.736, 13.785], [-5.053, 0.07, 13.75], [-14.964, 0.054, 13.68], [-1.566, 1.203, 13.73], [-11.561, 1.246, 13.721], [-10.801, 8.055, 16.141], [-10.822, 5.191, 16.075], [-12.913, 3.732, 15.499], [-12.832, 6.612, 15.438], [-15.15, 4.82, 16.028], [-17.305, 3.445, 15.443], [-15.151, 7.643, 16.076], [-17.187, 6.221, 15.183], [-19.524, 4.436, 16.055], [-21.645, 2.927, 15.931], [-19.357, 7.253, 16.021], [-21.593, 5.954, 15.666], [-23.757, 4.337, 15.71], [-26.223, 2.544, 15.8], [-23.863, 7.07, 15.876], [-26.171, 5.41, 15.973], [-8.533, 3.969, 15.704], [-8.565, 6.76, 15.81], [-9.061, 8.134, 18.099], [-9.042, 5.301, 18.082], [-11.269, 3.762, 18.235], [-11.263, 6.542, 18.225], [-13.41, 5.053, 17.933], [-15.647, 3.417, 18.201], [-13.406, 7.853, 17.974], [-15.658, 6.198, 18.206], [-17.806, 4.731, 17.966], [-20.099, 3.026, 18.188], [-17.781, 7.566, 18.02], [-20.055, 5.914, 18.174], [-22.231, 4.432, 18.01], [-24.448, 2.856, 18.054], [-22.303, 7.126, 18.116], [-24.507, 5.557, 18.092], [-26.705, 3.955, 18.085], [-26.678, 6.868, 18.137], [-7.531, 2.618, 20.277], [-7.531, 5.433, 20.277], [-9.734, 3.869, 20.277], [-9.734, 6.684, 20.277], [-11.937, 5.12, 20.277], [-14.14, 3.556, 20.277], [-11.937, 7.935, 20.277], [-14.14, 6.371, 20.277], [-16.343, 4.808, 20.277], [-18.546, 3.244, 20.277], [-16.343, 7.622, 20.277], [-18.546, 6.059, 20.277], [-20.748, 4.495, 20.277], [-22.951, 2.931, 20.277], [-20.748, 7.31, 20.277], [-22.951, 5.746, 20.277], [-25.154, 4.182, 20.277], [-25.154, 6.997, 20.277], [-10.468, 8.04, 22.464], [-10.468, 5.225, 22.464], [-12.671, 3.661, 22.464], [-12.671, 6.476, 22.464], [-14.874, 4.912, 22.464], [-17.077, 3.348, 22.464], [-14.874, 7.727, 22.464], [-17.077, 6.163, 22.464], [-19.28, 4.599, 22.464], [-21.483, 3.035, 22.464], [-19.28, 7.414, 22.464], [-21.483, 5.85, 22.464], [-23.686, 4.286, 22.464], [-25.889, 2.722, 22.464], [-23.686, 7.101, 22.464], [-25.889, 5.537, 22.464], [-8.265, 3.974, 22.464], [-8.265, 6.788, 22.464]]}, "structure_relaxed_by_DFT": {"cell_angstrom": [[0.0, 5.63, 0.0], [-19.827, 0.0, 0.0], [0.0, 0.0, 27.964]], "elements": ["Mo", "Mo", "Mo", "Mo", "N", "N", "N", "N", "N", "N", "N", "N", "Mo", "Mo", "Mo", "Mo", "Mo", "Mo", "N", "N", "N", "N", "N", "N", "Mo", "Mo", "Mo", "Mo", "N", "N", "Mo", "Mo", "Mo", "Mo", "Mo", "Mo", "N", "N", "N", "N", "N", "N", "N", "N", "Mo", "Mo", "Mo", "Mo", "N", "N", "N", "N", "N", "N", "Mo", "Mo", "Mo", "Mo", "Mo", "Mo", "Mo", "Mo", "N", "N", "Mo", "Mo", "Mo", "Mo", "N", "N", "N", "N", "N", "N", "N", "N", "Mo", "Mo", "Mo", "Mo", "N", "N", "N", "N", "Mo", "Mo", "N", "N", "Mo", "Mo", "Mo", "Mo", "Mo", "Mo", "N", "N", "Rh", "Rh", "Rh", "Rh", "Rh", "Rh", "Rh", "Rh", "Rh", "Rh", "Rh", "Rh", "Rh", "Rh", "Rh", "Rh", "Rh", "Rh", "Rh", "Rh", "Rh", "Rh", "Rh", "Rh", "Rh", "Rh", "Rh", "Rh", "Rh", "Rh", "Rh", "Rh", "Rh", "Rh", "Rh", "Rh", "Rh", "Rh", "Rh", "Rh", "Rh", "Rh", "Rh", "Rh", "Rh", "Rh", "Rh", "Rh", "Rh", "Rh", "Rh", "Rh", "Rh", "Rh", "Rh", "Rh", "Rh", "Rh", "Rh", "Rh", "Rh", "Rh", "Rh", "Rh", "Rh", "Rh", "Rh", "Rh", "Rh", "Rh", "Rh", "Rh"], "positions_angstrom": [[-7.475, 2.851, 6.731], [-17.388, 2.851, 6.731], [-2.439, 0.038, 6.731], [-12.353, 0.038, 6.731], [-3.948, 1.352, 6.703], [-13.862, 1.352, 6.703], [-5.965, 4.166, 6.704], [-15.878, 4.166, 6.704], [-2.324, 4.293, 5.5], [-12.237, 4.293, 5.5], [-7.59, 1.477, 5.5], [-17.503, 1.477, 5.5], [-7.416, 0.028, 6.699], [-17.33, 0.028, 6.699], [-2.496, 2.845, 6.699], [-12.409, 2.845, 6.699], [-4.79, 2.734, 7.994], [-14.703, 2.734, 7.994], [-6.64, 1.51, 8.051], [-16.553, 1.51, 8.051], [-3.273, 4.325, 8.051], [-13.186, 4.325, 8.051], [-8.922, 4.244, 6.776], [-18.835, 4.244, 6.776], [-19.787, 0.001, 8.04], [-9.874, 0.001, 8.04], [-0.04, 2.817, 8.04], [-9.953, 2.817, 8.04], [-0.991, 1.43, 6.777], [-10.904, 1.43, 6.777], [-5.124, 5.549, 7.994], [-15.037, 5.549, 7.994], [-2.546, 2.806, 9.38], [-12.46, 2.806, 9.38], [-7.367, 5.621, 9.38], [-17.28, 5.621, 9.38], [-9.088, 1.361, 9.497], [-19.001, 1.361, 9.497], [-0.826, 4.176, 9.497], [-10.739, 4.176, 9.497], [-5.782, 4.176, 9.498], [-15.696, 4.176, 9.498], [-4.131, 1.361, 9.498], [-14.044, 1.361, 9.498], [-2.41, 5.621, 9.615], [-12.324, 5.621, 9.615], [-7.503, 2.806, 9.615], [-17.416, 2.806, 9.615], [-1.65, 1.518, 10.913], [-11.563, 1.521, 10.888], [-8.262, 4.346, 10.895], [-18.173, 4.338, 10.881], [-3.29, 4.112, 10.933], [-13.215, 4.114, 10.909], [-9.828, 2.81, 10.873], [-19.737, 2.812, 10.897], [-4.871, -0.006, 10.917], [-14.785, -0.008, 10.895], [-5.033, 2.81, 10.91], [-14.948, 2.807, 10.884], [-0.086, 5.627, 10.904], [-10.007, 5.625, 10.881], [-6.609, 1.316, 10.934], [-16.52, 1.297, 10.891], [-7.459, 2.826, 12.228], [-17.369, 2.806, 12.2], [-2.458, -0.004, 12.231], [-12.361, -0.017, 12.224], [-4.091, 1.405, 12.362], [-14.012, 1.422, 12.324], [-5.825, 4.213, 12.339], [-15.708, 4.199, 12.344], [-0.811, 4.257, 12.379], [-10.739, 4.208, 12.357], [-9.108, 1.41, 12.361], [-18.983, 1.43, 12.359], [-7.42, 5.649, 12.536], [-17.337, 5.605, 12.507], [-2.411, 2.804, 12.584], [-12.359, 2.777, 12.549], [-6.534, 1.602, 13.706], [-16.456, 1.49, 13.599], [-8.348, 4.108, 13.65], [-18.184, 4.019, 13.666], [-4.834, 2.815, 13.678], [-14.752, 2.853, 13.684], [-3.433, 4.319, 13.64], [-13.272, 4.303, 13.618], [0.182, -0.007, 13.746], [-9.788, -0.05, 13.725], [-19.955, 2.797, 13.734], [-9.999, 2.753, 13.715], [-5.093, 0.034, 13.676], [-14.958, 0.047, 13.616], [-1.556, 1.193, 13.716], [-11.581, 1.247, 13.711], [-10.792, 8.01, 16.026], [-10.813, 5.13, 15.972], [-12.912, 3.658, 15.491], [-12.81, 6.571, 15.414], [-15.112, 4.787, 15.936], [-17.303, 3.437, 15.458], [-15.131, 7.621, 15.978], [-17.192, 6.18, 15.236], [-19.549, 4.43, 15.969], [-21.671, 2.9, 15.823], [-19.397, 7.246, 15.944], [-21.63, 5.946, 15.594], [-23.789, 4.317, 15.664], [-26.23, 2.508, 15.687], [-23.905, 7.037, 15.832], [-26.175, 5.406, 15.899], [-8.509, 3.95, 15.666], [-8.583, 6.723, 15.765], [-9.169, 8.071, 18.043], [-9.165, 5.261, 18.034], [-11.375, 3.698, 18.117], [-11.376, 6.501, 18.11], [-13.545, 4.98, 17.982], [-15.791, 3.36, 18.079], [-13.556, 7.777, 17.987], [-15.789, 6.153, 18.078], [-17.948, 4.669, 17.984], [-20.209, 3.003, 18.088], [-17.937, 7.477, 18.011], [-20.181, 5.856, 18.085], [-22.362, 4.349, 17.966], [-24.568, 2.776, 17.996], [-22.393, 7.101, 18.038], [-24.606, 5.546, 18.028], [-26.801, 3.941, 17.983], [-26.782, 6.826, 18.055], [-7.637, 2.59, 20.191], [-7.637, 5.405, 20.191], [-9.84, 3.841, 20.191], [-9.84, 6.656, 20.191], [-12.043, 5.092, 20.191], [-14.246, 3.528, 20.191], [-12.043, 7.907, 20.191], [-14.246, 6.343, 20.191], [-16.449, 4.78, 20.191], [-18.652, 3.216, 20.191], [-16.449, 7.594, 20.191], [-18.652, 6.031, 20.191], [-20.855, 4.467, 20.191], [-23.058, 2.903, 20.191], [-20.855, 7.282, 20.191], [-23.058, 5.718, 20.191], [-25.26, 4.154, 20.191], [-25.26, 6.969, 20.191], [-10.574, 8.012, 22.378], [-10.574, 5.197, 22.378], [-12.777, 3.633, 22.378], [-12.777, 6.448, 22.378], [-14.98, 4.884, 22.378], [-17.183, 3.32, 22.378], [-14.98, 7.699, 22.378], [-17.183, 6.135, 22.378], [-19.386, 4.571, 22.378], [-21.589, 3.007, 22.378], [-19.386, 7.386, 22.378], [-21.589, 5.822, 22.378], [-23.792, 4.258, 22.378], [-25.995, 2.694, 22.378], [-23.792, 7.073, 22.378], [-25.995, 5.509, 22.378], [-8.371, 3.946, 22.378], [-8.371, 6.76, 22.378]]}, "notes_on_the_results": {"warnings": ["Relaxed from where they part, the two sides would give 4.08 J/m². The work to part is less, since a side lies lower when it's relaxed as it was first made."]}, "run_times": ["search of a film's placings with PET-MAD (168 atoms): 177 s on 16 vCPUs (AMD EPYC).", "r²SCAN+rVV10 relaxation of a slab, 5 runs (72 to 168 atoms): 72 to 1,172 s each on 16 vCPUs (AMD EPYC, Intel Xeon)."]}